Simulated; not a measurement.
{"formula": "Sr2AgSn", "space_group": "P4/mmm", "property": "plasma frequency and Fermi velocity", "method": {"name": "r²SCAN", "program": "The DFT code and BoltzTraP2 26.3.1", "known_error": "In our tests on 28 metals, its plasma frequencies missed the measured ones by 13% in the median and were mostly too high, most of all in the magnets Fe and FeSn, at 1.7 and 2.6 times the measured."}, "notes": ["BoltzTraP2 interpolated the bands from 1017 irreducible k-points. The sums over the Fermi surface are at 300 K, without spin–orbit coupling. The plasma frequency is Drude's, unscreened. All electrons are taken to have one mean free path λ, which isn't calculated. Correlations that make electrons heavier are left out."], "values": {"plasma_frequency_eV": 3.59, "rms_fermi_velocity_1e5_m_per_s": 5.91, "resistivity_times_mean_free_path_1e-16_ohm_m2": 25.0, "lowest_plasma_frequency_eV": 2.58, "highest_plasma_frequency_eV": 5.04, "resistivity_times_mean_free_path_along_best_axis_1e-16_ohm_m2": 15.0, "resistivity_times_mean_free_path_along_worst_axis_1e-16_ohm_m2": 37.6}, "structure": {"cell": {"a": 5.729, "c": 3.826}, "sites": [["Sr", "2e", 0, 0.5, 0.5], ["Ag", "1a", 0, 0, 0], ["Sn", "1c", 0.5, 0.5, 0]], "relaxed_in": "r²SCAN", "starting_structure": "a calculated one from the Alexandria database"}, "ground_state": {"method": "r²SCAN", "program": "dft", "energy_above_hull_meV_per_atom": 87, "magnetic_order": "none"}, "notes_on_the_results": {"notes": ["The plasma frequency is 2.58 eV in the ab plane and 5.04 along c, with a root mean square of 3.59. On their own k-mesh, these sums have 0.44 states per eV and atom at the Fermi level.", "The resistivity times λ is 37.6 × 10⁻¹⁶ Ω m² in the ab plane and 15.0 along c, with a harmonic mean of 25.0.", "The remaining notes are on the crystal's structure and ground state.", "Another structure of this formula, one built by analogy with a form of Ca₂AgSn, in space group Fm-3m, lies 23 meV per atom below the crystal."]}, "run_times": {"this_property": ["r²SCAN single point with band energies, 6 runs (4 atoms, 350 k-points): from 11 s (bands at 70 k-points) to 32 s (bands at 320 k-points) on 4 vCPUs (Intel Xeon), summing to 2.3 min.", "r²SCAN single point with band energies (4 atoms, 350 k-points, bands at 1,017 k-points): 13 s on 16 vCPUs (Intel Xeon).", "BoltzTraP2, band interpolation and Boltzmann transport, 4 runs (4 atoms, 3 bands): from 4 s (70 irreducible k-points) to 11 s (1,017 irreducible k-points) on 4 vCPUs (AMD EPYC), summing to 26 s.", "Together these used 14 vCPU-minutes."]}}